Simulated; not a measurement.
{"formula": "Mn3Te2Se2", "space_group": "C2/m", "property": "magnetic ground state among collinear orders", "method": {"name": "r²SCAN", "program": "dft", "known_error": "On metals of V to Ni other than oxides and halides in our tests, it told rightly whether a magnet has a net moment or is an antiferromagnet in 82 of 96, made strong magnets' net moments 14% too large on average, and gave moments to 13 of 22 that have no magnetic order. Its competing phases and elements may have used any of our builds. Put on one zero, their energies agreed within 0.13 meV per atom in nine of ten, but about one magnetic run in fifty ended in another state."}, "notes": ["The moments are spins alone, and a site's is that within a sphere whose radius is about 0.4 of its atom's shortest bond.", "A label such as Mn1 counts that element's sites, in the structure's order.", "The values with spin–orbit coupling rest on a further run, with no atom moved and the spins started along c. All the others leave it out.", "Plain r²SCAN's moments in the antiferromagnetic metals that we tested were about right where the measured ones are large, but 1 to 2 μB too high where those are about 2 μB or less. Plain r²SCAN also gives moments, small or large, to many metals that have no magnetic order.", "Without a U, r²SCAN can turn an insulating sulfide or selenide with moments into a metal, as r²SCAN did GaV₄S₈ in our tests, though most such metals had no gap in HSE06 either.", "r²SCAN's large moments on Mn made several metals' volumes over 5% too large in our tests."], "caution": "Some of these results are doubtful; see the notes after them.", "values": {"magnetic_order": "antiferromagnetic", "kind_of_order_is_decided_in_this_method": true, "net_moment_μB_per_formula_unit": 0.0, "site_moments_μB": {"Mn1": [4.01, -4.01], "Mn2": [4.01, -4.01], "Te": [0.12, -0.12], "Se": [0.04, -0.04]}, "with_spin_orbit": {"sizes_of_spin_moments_μB": {"Mn": 4.01}}, "without_it_on_the_same_k_points": {"sizes_of_spin_moments_μB": {"Mn": 4.01}}, "list_of_orders": [{"order": "parallel spins", "energy_meV_per_magnetic_atom": 0}, {"order": "the ground state's order (spins opposed in none of the Mn1–Mn2 pairs at 3.34 Å, all of the Mn2–Mn2 pairs at 3.53 Å and none at 4.40 Å)", "energy_meV_per_magnetic_atom": 16.5}, {"order": "spins opposed in half of the Mn1–Mn2 pairs at 3.34 Å, all of the Mn2–Mn2 pairs at 3.53 Å and all at 4.40 Å", "energy_meV_per_magnetic_atom": 23}, {"order": "spins opposed in all of the Mn1–Mn2 pairs at 3.34 Å, all of the Mn2–Mn2 pairs at 3.53 Å and all at 4.40 Å", "energy_meV_per_magnetic_atom": 31}]}, "structure": {"cell": {"a": 14.107, "b": 3.979, "c": 6.631, "beta": 118.61}, "sites": [["Mn", "2a", 0, 0, 0], ["Mn", "4i", 0.2671, 0, 0.2115], ["Te", "4i", 0.3642, 0, 0.6962], ["Se", "4i", 0.119, 0, 0.8006]], "relaxed_in": "r²SCAN", "starting_structure": "a calculated one from the Alexandria database"}, "ground_state": {"method": "r²SCAN", "program": "dft", "energy_above_hull_meV_per_atom": 68}, "notes_on_the_results": {"notes": ["By their coarse meshes of k-points, the list's energies can be several meV off.", "In a separate calculation of its elastic constants at 0 K, a strain lowered the structure's energy, so it came out mechanically unstable. These values are for it undistorted.", "Spins are opposed in all of the Mn2–Mn2 pairs at 3.28 Å and in none of the Mn1–Mn2 pairs at 3.33 Å.", "This is the lowest state found from 19 collinear starts. The list's distances and energies, per Mn, are from rougher runs with fewer k-points, on the structure relaxed from parallel spins. With the two compared states relaxed and with the full k-points, this state lies 9.4 meV per Mn below parallel spins. The list leaves out further states, from +33 up.", "This order ends lower than in the list, after a relaxation that strains the crystal by up to 3.5% and shifts atoms by up to 0.12 Å."]}}